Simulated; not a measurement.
{"formula": "C16H22N10O10", "space_group": "P-1", "property": "band gap under pressure", "method": {"name": "r²SCAN+rVV10, from cells of slightly less and more volume with the shape and atoms relaxed, at 0 K", "program": "dft", "known_error": "In our tests of r²SCAN on nine mostly stiff crystals without moments, the gap's dE/d ln V was on average 1.0 eV from the measured one and its dE/dP 7 meV per GPa, though a soft crystal's error per GPa can be many times that."}, "notes": ["Its molecules, chains or layers are only weakly bound to one another, so the modulus, and any slope per GPa, is rough.", "The remaining notes are on the crystal's structure and ground state.", "In a crystal of molecules, the gap in r²SCAN+rVV10 was typically 35 to 45% narrower than by G₀W₀ in our tests."], "caution": "Some of these results are doubtful; see the notes after them.", "structure": {"cell": {"a": 5.888, "b": 7.645, "c": 12.126, "alpha": 71.83, "beta": 81.51, "gamma": 86.11}, "sites": [["C", "2i", 0.1871, 0.3401, 0.4645], ["C", "2i", 0.2351, 0.2558, 0.0529], ["C", "2i", 0.2478, 0.6615, 0.4709], ["C", "2i", 0.2455, 0.1166, 0.0014], ["C", "2i", 0.2572, 0.4365, 0.9803], ["C", "2i", 0.2767, 0.1544, 0.8806], ["C", "2i", 0.2865, 0.4726, 0.8608], ["C", "2i", 0.2929, 0.0129, 0.8196], ["H", "2i", 0.1594, 0.0344, 0.7628], ["H", "2i", 0.2095, 0.2245, 0.1473], ["H", "2i", 0.2301, -0.026, 0.0548], ["H", "2i", 0.2312, 0.313, 0.5528], ["H", "2i", 0.2501, 0.5497, 0.0166], ["H", "2i", 0.2761, 0.8769, 0.8841], ["H", "2i", 0.3085, 0.2699, 0.4148], ["H", "2i", 0.3044, 0.6083, 0.7976], ["H", "2i", 0.3412, 0.7772, 0.4087], ["H", "2i", 0.3504, 0.5856, 0.5392], ["H", "2i", 0.4576, 0.0192, 0.7637], ["O", "2i", 0.0924, 0.1019, 0.3542], ["O", "2i", 0.1821, 0.4923, 0.241], ["O", "2i", 0.1941, 0.7733, 0.2469], ["O", "2i", 0.2765, 0.8662, 0.5965], ["O", "2i", 0.3218, 0.3739, 0.6986], ["N", "2i", 0.0379, 0.7304, 0.5282], ["N", "2i", 0.074, 0.8354, 0.5952], ["N", "2i", 0.1907, 0.5391, 0.4112], ["N", "2i", 0.1902, 0.6065, 0.2919], ["N", "2i", 0.295, 0.3341, 0.8121]], "relaxed_in": "r²SCAN+rVV10", "starting_structure": "a measured one from the Crystallography Open Database"}, "values": {"gap_slope_with_pressure_meV_per_GPa": -37.0, "gap_slope_with_log_volume_eV": 0.48, "least_direct_gap_slope_with_log_volume_eV": 0.2, "hydrostatic_bulk_modulus_GPa": 12.9}, "ground_state": {"method": "r²SCAN+rVV10", "program": "dft", "energy_above_hull_meV_per_atom": 510, "band_gap_eV": 2.89, "magnetic_order": "none"}, "notes_on_the_results": {"notes": ["With 2% less and more volume (steps of 0.02 in ln V), and the shape and atoms relaxed, the pressure changes by +0.28 and −0.23 GPa, which is a bulk modulus of 12.9 GPa. Each 1% of volume changes a by 0.40%, b by 0.54% and c by 0.05%, and the angles too.", "The r²SCAN+rVV10 gap changes by −12 meV when squeezed and by +7 meV when stretched, so dE/d ln V is 0.48 eV and dE/dP is −37.0 meV per GPa. The two sides differ, so that slope is rough.", "The least direct gap changes by −4 meV when squeezed and by +3 meV when stretched, so its dE/d ln V is 0.20 eV and its dE/dP is −15.1 meV per GPa.", "A slope of under 1 eV in the volume is within the method's error, so even its sign is unsure."]}, "run_times": {"this_property": ["r²SCAN+rVV10 relaxation in a fixed cell, 11 runs (58 atoms, 84 k-points): from 39 s (1 step) to 3.4 min (10 steps) on 16 vCPUs (Intel Xeon), summing to 20 min.", "r²SCAN+rVV10 single point with band energies, 3 runs (58 atoms, 24 k-points): from 24 s (bands at 38 k-points) to 33 s (bands at 61 k-points) on 16 vCPUs (Intel Xeon), summing to 82 s.", "Together these used 5.8 vCPU-hours."]}}